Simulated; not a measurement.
{"formula": "HfTiZnGa", "space_group": "I-4m2", "property": "orbital make-up of the electronic states", "method": {"name": "r²SCAN, with Löwdin's projections of the states", "program": "our DFT code", "known_error": "In our tests on 61 crystals, our DFT code and VASP agreed within 0.05 eV on a centre and 1 point on a share nine times in ten, but another choice of orbitals often changes a share by 10 to 60% of itself, and typically moves a centre by 0.1 eV, or by 0.3 for an early metal's d and 0.7 for a metal's p."}, "notes": ["Our DFT code projects the states on free atoms' orbitals, made orthogonal by Löwdin's method, and our own script averages over energy, so counts and shares are approximate.", "A shell's centre is the mean energy of the middle 80% of its filled states, over all its element's atoms, and its marks are the means around their 10% and 90% points. Its count includes its share of the bonds, so a formally empty shell has one too.", "In our tests against measurement (in arXiv:1505.05245 and arXiv:2007.11150), r²SCAN put the d states of Zn and Cd 1.6 to 3.2 eV too high.", "Energies are from the Fermi level, and states are counted down to −17 eV. A shell may have gaps between its marks, so its centre is a mean and needn't be a level. Weight in a distant band can pull a mark far out, and the centre too.", "Densities of states are of both spins, and are converged to about 5%, except beside narrow peaks and in dips. Those at the Fermi level are averaged over about 0.1 eV, so beside a steep edge they take in its tail.", "The rest of the states lies in shells that aren't named, such as most elements' outer s, or in no orbital, as between the atoms. Most metals' empty p shells aren't projected on, so their neighbours' counts and shares take in part of that weight.", "These states are calculated without spin–orbit coupling, which would split Hf 5d.", "The remaining notes are on the crystal's structure and ground state.", "r²SCAN can give a metal moments that are too large, or that the real one lacks, and can choose the wrong order."], "caution": "The crystal's structure or ground state is in some doubt; see the notes after the results.", "structure": {"cell": {"a": 4.133, "c": 7.809}, "sites": [["Hf", "2a", 0, 0, 0], ["Ti", "2b", 0, 0, 0.5], ["Zn", "2c", 0, 0.5, 0.25], ["Ga", "2d", 0, 0.5, 0.75]], "relaxed_in": "r²SCAN", "starting_structure": "a calculated one from the Alexandria database"}, "values": {"filled_shells": {"Hf 5d": {"electrons_per_atom": 3.4, "centre_eV": -2.12, "lower_mark_eV": -5.9, "upper_mark_eV": -0.3}, "Ti 3d": {"electrons_per_atom": 3.0, "centre_eV": -1.46, "lower_mark_eV": -4.3, "upper_mark_eV": -0.3}, "Zn 3d": {"electrons_per_atom": 9.9, "centre_eV": -7.42, "lower_mark_eV": -7.6, "upper_mark_eV": -7.2}, "Ga 4s": {"electrons_per_atom": 1.2, "centre_eV": -6.99, "lower_mark_eV": -8.8, "upper_mark_eV": -3.8}, "Ga 4p": {"electrons_per_atom": 2.8, "centre_eV": -2.89, "lower_mark_eV": -6.2, "upper_mark_eV": -0.9}}, "states_at_the_fermi_level_per_eV_per_atom": 0.59, "mean_states_per_eV_per_atom_in_ranges_from_the_fermi_level": {"−1.5 to 0 eV": 0.72, "−0.3 to 0 eV": 0.66, "0 to 0.3 eV": 0.56, "0 to 1.5 eV": 0.57}, "shares_at_the_fermi_level_percent": {"Ti 3d": 44, "Hf 5d": 39, "Ga 4p": 9, "Zn 3d": 1, "the rest": 8}, "states_at_the_fermi_level_per_eV_per_atom_of_its_element": {"Hf 5d": 0.91, "Ti 3d": 1.02, "Zn 3d": 0.016, "Ga 4s": 0.008, "Ga 4p": 0.21}}, "ground_state": {"method": "r²SCAN", "program": "our DFT code", "energy_above_hull_meV_per_atom": 96, "magnetic_order": "antiferromagnetic"}, "notes_on_the_results": {"notes": ["Within 1.5 eV of the Fermi level the density of states, per eV and atom and averaged over about 0.1 eV, is highest (1.04) at −1.20 eV. It stays above half of that from −1.93 to −0.73 eV, which reaches beyond those 1.5 eV. Within 1.5 eV of the Fermi level it is lowest (0.40) at +1.05 eV.", "The remaining notes are on the crystal's structure and ground state.", "In its magnetic order, a distortion strains the crystal by up to 0.4%, which is averaged out in the structure that is given."]}, "run_times": {"this_property": ["Our DFT code, r²SCAN single point with density of states (8 atoms, 10×10×10 k-mesh, 18×18×18 k-mesh for the density of states, spin-polarised): 3.4 min on 16 vCPUs (AMD EPYC)."]}}